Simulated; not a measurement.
{"formula": "CaVSbO6", "space_group": "P-31c", "property": "effective masses", "method": {"name": "r²SCAN without spin–orbit coupling or phonons, as the bare bands' conductivity masses, averaged over each edge's carriers at 300 K", "program": "The DFT code and BoltzTraP2 26.3.1", "known_error": "We have no test on bands as narrow as its holes', whose masses depend strongly on the functional, and whose real carriers often hop as small polarons, while in our tests the electrons' masses of 12 semiconductors were 8% off HSE06's."}, "notes": ["A carrier's mass is the harmonic mean over directions.", "The distance to the next band is the least at one k-point, among the states within 0.1 eV of the edge.", "Coordinates of k are in the reciprocal axes of the conventional cell.", "The remaining notes are on the crystal's structure and ground state.", "In our tests on thirteen oxides of pentavalent V, the gap in r²SCAN was from 13% narrower than the measured one to 30% wider, and more often wider."], "structure": {"cell": {"a": 5.121, "c": 9.995}, "sites": [["Ca", "2b", 0, 0, 0], ["V", "2c", "1/3", "2/3", 0.25], ["Sb", "2d", "2/3", "1/3", 0.25], ["O", "12i", 0.0143, 0.3825, 0.1435]], "relaxed_in": "r²SCAN", "starting_structure": "a calculated one from the Alexandria database"}, "values": {"electron_mass_mₑ": 1.4, "electron_masses_by_direction_mₑ": {"in the ab plane": 0.96, "along c": 13}, "electron_density_of_states_mass_mₑ": 2.0, "effective_density_of_conduction_states_at_300_K_per_cm3": 6.8e+19, "conduction_bottom_at": "Γ", "distance_to_the_next_conduction_band_eV": 0.0, "hole_mass_mₑ": 5.3, "hole_masses_by_direction_mₑ": {"in the ab plane": 5.8, "along c": 4.5}, "hole_density_of_states_mass_mₑ": 19, "effective_density_of_valence_states_at_300_K_per_cm3": 2.1e+21, "valence_top_at": "near k = (0.29, 0.08, 0)", "distance_to_the_next_valence_band_eV": 0.0}, "ground_state": {"method": "r²SCAN", "program": "dft", "energy_above_hull_meV_per_atom": 87, "magnetic_order": "none"}, "run_times": {"this_property": ["r²SCAN single point with band energies, 2 runs (18 atoms, 48 k-points): 8 s (bands at 1 k-point) and 15 s (bands at 40 k-points) on 4 vCPUs (AMD EPYC).", "r²SCAN single point with band energies, 4 runs (18 atoms, 48 k-points): from 7 s (bands at 70 k-points) to 26 s (bands at 320 k-points) on 16 vCPUs (AMD EPYC), summing to 77 s.", "BoltzTraP2, band interpolation and Boltzmann transport (18 atoms, 8 bands, 312 irreducible k-points): 11 s on 4 vCPUs (AMD EPYC).", "Together these used 23 vCPU-minutes."]}}